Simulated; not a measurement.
{"formula": "SrCaMnTiO6", "space_group": "Pma2", "property": "band gap", "method": {"name": "HSE06, without phonons or spin–orbit coupling", "program": "dft", "known_error": "In our tests on 44 magnetic insulators of 3d metals, HSE06 missed the measured gap, mostly an edge of absorption, by 0.7 eV on average, and was usually too wide."}, "notes": ["Whether the gap is direct is judged in the zone of the magnetic cell, which is twice as large as the crystal's primitive cell and folds its bands.", "The remaining notes are on the crystal's structure and ground state.", "r²SCAN+U can choose the wrong magnetic order, or give one to a crystal that really has none."], "caution": "The crystal's structure or ground state is in some doubt; see the notes after the results.", "structure": {"cell": {"a": 5.401, "b": 5.431, "c": 7.605}, "sites": [["Sr", "2c", 0.25, 0.2466, 0], ["Ca", "2c", 0.25, 0.2539, 0.488], ["Mn", "2c", 0.25, 0.7519, 0.2488], ["Ti", "2c", 0.25, 0.7517, 0.7399], ["O", "2a", 0, 0, 0.2218], ["O", "2a", 0, 0, 0.7679], ["O", "2b", 0, 0.5, 0.2851], ["O", "2b", 0, 0.5, 0.7106], ["O", "2c", 0.25, 0.704, 0.0021], ["O", "2c", 0.25, 0.8141, 0.4901]], "relaxed_in": "r²SCAN+U (U = 1.7 eV on Mn and 1.4 eV on Ti)", "starting_structure": "a calculated one from the Materials Project"}, "values": {"band_gap_eV": 2.04, "gap_type": "direct", "least_direct_gap_eV": 2.04, "sizes_of_the_largest_moments_within_atomic_spheres_μB": {"Mn": 2.56}}, "ground_state": {"method": "r²SCAN+U", "program": "dft", "energy_above_hull_meV_per_atom": 30, "band_gap_eV": 1.03, "magnetic_order": "antiferromagnetic"}, "notes_on_the_results": {"notes": ["The remaining notes are on the crystal's structure and ground state.", "Another structure of this formula, one from the Materials Project in space group P2_1, lies 19 meV per atom below the crystal."]}, "run_times": {"this_property": ["HSE06 single point with band energies (40 atoms, 18 k-points, bands at 6 k-points, spin-polarised): 3.6 min on 16 vCPUs (AMD EPYC)."]}}